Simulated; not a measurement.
{"formula": "FePd4Cu5", "space_group": "P4/mmm", "property": "relaxed structure and formation energy", "method": {"name": "r²SCAN", "program": "dft", "known_error": "On magnetic metals in our tests, it missed measured formation enthalpies by 0.08 eV per atom and volumes by 2% on average. Its competing phases and elements may have used any of our builds. Put on one zero, their energies agreed within 0.13 meV per atom in nine of ten, but about one magnetic run in fifty ended in another state."}, "notes": ["A learned potential took the relaxation's first steps, and DFT finished it. No distortion of lower symmetry was looked for, except any that an order of spins or orbitals brings, so the crystal may be unstable against one.", "The hull is built from a list of measured and predicted phases of these elements, in the same method. Most of those were relaxed by a learned potential and then loosely by DFT, which in a few left the potential's cell as it was.", "In our tests the cohesive energies of 22 transition metals missed by 0.4 eV per atom on average, and a compound carries its elements' errors in proportion.", "The states at the Fermi level are averaged over about 0.1 eV.", "A label such as Pd1 counts that element's sites, in the structure's order.", "The formation energy is relative to ferromagnetic bcc Fe, fcc Pd (ferromagnetic in r²SCAN, unlike the real metal; the moments lower that metal by about 10 meV per Pd atom) and fcc Cu.", "Our list of phases has no other structure of this formula, so none was compared.", "r²SCAN puts the magnetic metals Cr, Fe and Co too low in energy beside many of their compounds, so one that has been made can seem unstable, most of all where that element is among its competing phases. In our tests, the formation energies of CoSb, Co₂P, Zr₂Co, HfCo₂, FeGe, FeSi and Cr₃Si lay about 0.1 to 0.2 eV per atom above measured ones, but those of Pt's alloys with Cr or Fe (CrPt₃, FePt, FePt₃ and Fe₃Pt) lay about as far below.", "r²SCAN can give a metal moments that are too large, or that the real one lacks, and can choose the wrong order."], "caution": "Some of these results are doubtful; see the notes after them.", "values": {"formation_energy_eV_per_atom": -0.068, "energy_above_hull_meV_per_atom": 71, "cohesive_energy_eV_per_atom": 4.12, "band_gap_eV": 0.0, "states_at_fermi_level_per_eV_per_atom": 0.37, "unenhanced_sommerfeld_coefficient_mJ_per_K2_per_mol_of_atoms": 0.88, "density_g_per_cm3": 10.23, "volume_Å3_per_atom": 12.97, "magnetic_order": "ferromagnetic", "kind_of_order_is_decided_in_this_method": false, "net_moment_μB_per_formula_unit": 3.45, "dimensions_of_bonding": 3, "is_polar": false, "nearest_neighbours_Å": {"Fe–Cu": 2.5, "Pd–Cu": 2.56}, "neighbours": {"Fe": "8 Cu at 2.50 Å and 2 Pd at 2.75 Å", "Pd1": "8 Cu (4 at 2.56 and 4 at 2.60 Å), 1 Fe at 2.75 Å and 5 Pd (1 at 2.95 and 4 at 3.01 Å)", "Pd2": "8 Cu (4 at 2.58 and 4 at 2.59 Å) and 6 Pd (2 at 2.95 and 4 at 3.01 Å)", "Cu1": "8 Pd at 2.59 Å and 6 Cu (2 at 2.93 and 4 at 3.01 Å)", "Cu2": "4 Fe at 2.50 Å, 4 Pd at 2.56 Å and 6 Cu (1 at 2.62, 1 at 2.93 and 4 at 3.01 Å)", "Cu3": "8 Pd (4 at 2.58 and 4 at 2.60 Å) and 6 Cu (2 at 2.93 and 4 at 3.01 Å)"}, "shortest_distances_of_other_pairs_Å": {"Fe–Fe": 3.01}, "lowest_mixture_of_other_formulas": [{"formula": "FePd4Cu3", "space_group": "P4/mmm", "share_of_atoms": 0.4, "formation_energy_eV_per_atom": -0.161, "structure_is_from": "Alexandria"}, {"formula": "PdCu3", "space_group": "P4/mmm", "share_of_atoms": 0.4, "formation_energy_eV_per_atom": -0.102, "structure_is_from": "the Materials Project"}, {"formula": "FePd2Cu", "space_group": "I4/mmm", "share_of_atoms": 0.2, "formation_energy_eV_per_atom": -0.166, "structure_is_by_analogy": true}], "energy_above_that_mixture_meV_per_atom": 71}, "structure": {"cell": {"a": 3.006, "c": 14.351}, "sites": [["Fe", "1a", 0, 0, 0], ["Pd", "2g", 0, 0, 0.1914], ["Pd", "2g", 0, 0, 0.3972], ["Cu", "1d", 0.5, 0.5, 0.5], ["Cu", "2h", 0.5, 0.5, 0.0914], ["Cu", "2h", 0.5, 0.5, 0.2956]], "relaxed_in": "r²SCAN", "before_relaxation": {"source": "a calculated one from the Alexandria database", "space_group": "P4/mmm", "cell": {"a": 3.023, "c": 14.688}, "sites": [["Fe", "1a", 0, 0, 0], ["Pd", "2g", 0, 0, 0.1907], ["Pd", "2g", 0, 0, 0.397], ["Cu", "1d", 0.5, 0.5, 0.5], ["Cu", "2h", 0.5, 0.5, 0.0901], ["Cu", "2h", 0.5, 0.5, 0.2949]]}}, "notes_on_the_results": {"notes": ["The magnetic order is undecided, since the lowest states are too close to rank with confidence."]}, "run_times": {"relaxation_and_ground_state": ["The learned potential PET-OMat, first guess at the structure, which DFT may not use (10 atoms): 11 s on 4 vCPUs (AMD EPYC).", "r²SCAN single point, 7 runs (10 atoms): from 19 s (324 k-points, light settings) to 76 s (676 k-points, spin-polarised) on 4 vCPUs (Intel Xeon), summing to 4.3 min.", "r²SCAN single point, 8 runs (spin-polarised): from 12 s (20 atoms, 200 k-points, light settings) to 3.0 min (40 atoms, 128 k-points, light settings) on 16 vCPUs, summing to 8.5 min.", "r²SCAN relaxation (10 atoms, 324 k-points, spin-polarised, 6 steps): 29 s on 16 vCPUs (Intel Xeon).", "r²SCAN single point with band energies (10 atoms, 676 k-points, bands at 175 k-points, spin-polarised): 49 s on 16 vCPUs (Intel Xeon).", "Together these used 2.9 vCPU-hours."]}}